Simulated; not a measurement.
{"formula": "PbSe", "space_group": "Fm-3m", "property": "the thermal expansion, the Grüneisen parameter, and the volume and bulk modulus when warm", "method": {"name": "quasi-harmonic phonons, starting from the crystal as relaxed in r²SCAN+rVV10", "program": "The DFT code; the learned potential PET-OMAD; the learned potential PET-MAD; the learned potential PET-OMat", "settings": {"functional": "r2SCAN", "axes": false}, "run_in": "r²SCAN+rVV10", "by_quantity": ["bulk modulus: r²SCAN+rVV10, Reuss's bound at 300 K", "Grüneisen parameter, linear thermal expansion: r²SCAN+rVV10, quasi-harmonic to first order, at 300 K", "heat capacity: r²SCAN+rVV10, quasi-harmonic to first order, at constant pressure, with the electrons' part, if any, at 300 K"], "in_general": "Phonons at a few wavevectors are calculated with the crystal pulled and pushed, after relaxing it in the chosen functional. Grüneisen's relation gives the expansion, at the volume of 0 K. Further anharmonicity and magnetic disorder are left out. For 50 simple crystals at 300 K, PBEsol and r²SCAN were typically 5–10% off measurement, and one time in ten a quarter off (Adachi, 2009; Corruccini and Gniewek, 1961; others). The DFT code gives the forces and stresses. Our own scripts take the compliance and the phonons by finite differences, and sum over the modes. Learned potentials, on structures that they relaxed, usually guide the choice of wavevectors and swelling.", "caveats": ["Learned potentials only chose its wavevectors and screened its stability.", "Here the full approximation takes each frequency as a straight line in the strain. In our test on seven cubic crystals, a fifth to a third of its rise over the first-order value came from that simplification.", "This first-order formula was chosen here over the full quasi-harmonic one because it matched measured expansions better, and this crystal may have been among those compared."]}, "caution": "Some of these results are doubtful; see the notes after them.", "structure": {"cell": {"a": 6.14}, "sites": [["Pb", "4a", 0, 0, 0], ["Se", "4b", 0.5, 0.5, 0.5]], "relaxed_in": "r²SCAN+rVV10", "starting_structure": "a measured one from the Crystallography Open Database"}, "values": {"mean_linear_thermal_expansion_at_300_K_by_r²SCAN+rVV10_in_10⁻⁶/K": 20.4, "mean_linear_thermal_expansion_from_300_to_1000_K_by_r²SCAN+rVV10_in_10⁻⁶/K": null, "mean_Grüneisen_parameter_at_300_K_by_r²SCAN+rVV10": 2.33, "thermal_pressure_coefficient_at_300_K_by_r²SCAN+rVV10_in_MPa/K": 3.28, "Reuss_bulk_modulus_at_300_K_by_r²SCAN+rVV10_in_GPa": "50.6 (and 54.3 at 0 K without vibrations)", "heat_capacity_at_constant_pressure_at_300_K_by_r²SCAN+rVV10_in_J/(K·mol_of_atoms)": 25.6, "volume_at_300_K_with_vibrations_by_r²SCAN+rVV10_in_Å³_per_atom": "29.49 (and 28.94 without them)", "mean_linear_thermal_expansion_at_300_K_in_the_full_quasi-harmonic_approximation_by_r²SCAN+rVV10_in_10⁻⁶/K": null, "share_of_the_positive_part_of_the_expansion_at_300_K_that_modes_with_a_negative_Grüneisen_parameter_cancel_by_r²SCAN+rVV10_in_%": 0}, "notes_on_the_results": {"notes": ["Thermal expansion, quasi-harmonic to first order, in the DFT code with r²SCAN+rVV10. The phonons are frozen waves at 12 special wavevectors, in supercells of up to 12 atoms, with the crystal pulled and pushed by up to 0.8%. The wavevectors were chosen by the learned potentials PET-OMAD and PET-MAD, which give 23.1 and 31.4 × 10⁻⁶/K for the mean coefficient, on structures that the potentials relaxed and DFT didn't. In our tests such a set typically missed a denser one's mean coefficient by 1%, and one time in ten by 4%.", "At 300 K the mean linear coefficient is 20.4 × 10⁻⁶/K. The mean coefficient is 18.4 at 100 K, 20.0 at 200 K, 20.5 at 400 K, 20.5 at 500 K and 20.6 at 700 K. By 1000 K its mean length has changed by over 1.7%, beyond which this first-order theory isn't trusted. At face value, and if the crystal stays solid, it gives 20.6 at 1000 K, 20.6 at 1300 K and an average of 20.6 from 300 to 1000 K, which isn't counted as a result. The modes and the stiffness are kept as at 0 K, so a real crystal's coefficient usually rises further when hot.", "At 300 K the coefficient is the mean Grüneisen parameter, 2.33, times the heat capacity, 1.40 J/(K cm³), over three times the bulk modulus, 53.6 GPa by Reuss's bound, all at the volume that zero-point motion gives at 0 K. The first two multiply to the thermal pressure coefficient, by which the pressure rises at fixed volume: 3.28 MPa/K. The full quasi-harmonic approximation, which lets the crystal soften as it swells, gives 24.2 × 10⁻⁶/K, which differs by over 15%, and so isn't counted as a result. In our test on alkali halides it was, in PBEsol, 30 to 60% above measurement, and in r²SCAN 10 to 25%, while the first-order value was within 10% in both. Here the full approximation takes each frequency as a straight line in the strain. In our test on seven cubic crystals, a fifth to a third of its rise over the first-order value came from that simplification.", "The lowest third of the modes, at 43 cm⁻¹ on average and with 95% of their kinetic energy on Pb, have a Grüneisen parameter of 2.23, and add 6.6 × 10⁻⁶/K to the mean coefficient. For the middle third (54% on Se, and so perhaps on both sides of a gap in the spectrum) those are 2.87 and 8.4, and for the highest (124 cm⁻¹, 91% on Se) 1.89 and 5.4. In our test, a finer set of wavevectors typically moved such a parameter by under 0.1, but by up to 0.4, and a frequency by up to 6%. No mode at these wavevectors has a negative Grüneisen parameter.", "Zero-point motion changes the static crystal's volume by +0.35%, and warming to 300 K by a further +1.54%, which makes 29.49 Å³ per atom. That takes the bulk modulus from the static crystal's 54.3 GPa to 50.6. The heat capacity at 300 K is 24.6 J/(K·mol of atoms) at constant volume, and 25.6 at constant pressure.", "The calculated modes' frequencies follow, in cm⁻¹ at the volume of 0 K, with each one's Grüneisen parameter under an even pressure in brackets. At q = (1/6, 1/6, 1/6), which stands for 3.7% of the zone: 2 × 27 (3.66), 46 (1.20), 2 × 87 (3.73), 152 (1.23). At L, which stands for 1.9% of the zone: 2 × 53 (2.77), 102 (1.20), 2 × 125 (1.85), 146 (1.26). At q = (1/3, 0, 0), which stands for 3.7% of the zone: 2 × 22 (0.27), 2 × 61 (7.41), 63 (2.19), 145 (1.15). At q = (1/2, 1/6, 1/6), which stands for 11.1% of the zone: 36 (2.16), 40 (2.29), 72 (1.78), 91 (3.46), 108 (2.60), 142 (1.27). At q = (2/3, 1/3, 1/3), which stands for 14.8% of the zone: 49 (2.66), 51 (2.67), 87 (0.93), 116 (2.14), 119 (2.20), 140 (1.42). At q = (1/2, 1/2, 1/6), which stands for 11.1% of the zone: 45 (1.86), 51 (2.99), 86 (1.68), 104 (2.64), 123 (1.87), 142 (1.29). At q = (1/3, 1/3, 0), which stands for 7.4% of the zone: 31 (0.31), 42 (3.41), 72 (5.68), 73 (1.59), 113 (2.17), 149 (1.21). At q = (5/6, 1/6, 1/6), which stands for 11.1% of the zone: 39 (2.32), 45 (2.38), 61 (0.74), 90 (3.42), 94 (3.31), 111 (2.21). At X, which stands for 1.9% of the zone: 2 × 34 (1.88), 49 (3.73), 2 × 70 (5.49), 81 (3.19). At q = (2/3, 1/3, 0), which stands for 14.8% of the zone: 40 (0.99), 48 (2.92), 77 (4.89), 79 (1.31), 114 (2.24), 133 (1.48). At q = (5/6, 1/2, 1/6), which stands for 11.1% of the zone: 47 (2.21), 48 (2.47), 75 (1.04), 97 (3.19), 101 (2.68), 132 (1.53). At q = (1, 1/3, 0), which stands for 7.4% of the zone: 42 (1.66), 48 (2.72), 62 (1.76), 77 (4.62), 81 (3.66), 122 (1.86). Here q is in the reciprocal axes of the conventional cell.", "In DFT the crystal is stable at the wavevectors that were calculated, near the volume that zero-point motion gives it, and hasn't been tested elsewhere. It is stable throughout the zone in the learned potentials PET-OMAD, PET-MAD and PET-OMat, on structures that the potentials relaxed and DFT didn't. Left out are defects, melting and other changes of phase, and any anharmonicity beyond the modes' shift with strain."], "on_the_method": {"caveats": ["The wavevectors were chosen by the learned potentials PET-OMAD and PET-MAD, which give 23.1 and 31.4 × 10⁻⁶/K for the mean coefficient, on structures that the potentials relaxed and DFT didn't. In our tests such a set typically missed a denser one's mean coefficient by 1%, and one time in ten by 4%.", "The full quasi-harmonic approximation, which lets the crystal soften as it swells and here, as a simplification, takes each frequency as a straight line in the strain, gives 24.2 × 10⁻⁶/K, which differs by over 15%, and so isn't counted as a result. In our test on alkali halides it was, in PBEsol, 30 to 60% above measurement, and in r²SCAN 10 to 25%, while the first-order value was within 10% in both.", "For the middle third (54% on Se, and so perhaps on both sides of a gap in the spectrum) those are 2.87 and 8.4, and for the highest (124 cm⁻¹, 91% on Se) 1.89 and 5.4. In our test, a finer set of wavevectors typically moved such a parameter by under 0.1, but by up to 0.4, and a frequency by up to 6%."]}}, "run_times": {"this_calculation": ["The learned potential PET-OMAD, relaxation, and quasi-harmonic phonons in supercells (2-atom unit cell): 22 s on 4 vCPUs (AMD EPYC).", "The learned potential PET-MAD, relaxation, and quasi-harmonic phonons in supercells (2-atom unit cell): 27 s on 4 vCPUs (AMD EPYC).", "The learned potential PET-OMat, relaxation, and quasi-harmonic phonons in supercells (2-atom unit cell): 24 s on 4 vCPUs (AMD EPYC).", "r²SCAN+rVV10 single point, 10 runs: from 4 s (2 atoms, 1,024 k-points) to 38 s (4 atoms, 420 k-points) on 4 vCPUs (Intel Xeon), summing to 2.8 min.", "r²SCAN+rVV10 single point, 34 runs: from 24 s (4 atoms, 500 k-points) to 6.0 min (12 atoms, 160 k-points) on 16 vCPUs (Intel Xeon), summing to 80 min.", "Together these used 22 vCPU-hours."]}}